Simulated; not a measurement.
{"material": "amorphous In₉₃Zn₇ oxide", "family": "amorphous oxide semiconductors", "design": {"base": "In", "second": "Zn", "second_percent": 7, "third": null, "third_percent": 0, "fourth": null, "fourth_percent": 0}, "nominal_atomic_percent": {"In": 37.73, "O": 59.43, "Zn": 2.84}, "method": "One cell of this glass, which learned potentials quenched from the melt and DFT then relaxed. One cell's values scatter about the glass's. Springs kept the hot anions from pairing. So fast a quench leaves more disorder than a real glass has, and the composition may really crystallise or unmix. VASP then calculated the cells in r²SCAN+rVV10 at one k-point, without spin. A learned potential proposes how the ions follow a strain or a field, and directions in which it slides are pinned. That can leave one cell's modulus a fifth too high. The moduli are Voigt's averages, an upper bound. Neighbours are counted within 1.32 times the cation's usual distance to its three nearest anions, and their means are over the cations. The mean bond length averages each kind of bond's median. The formation energy is from the elements' crystals and molecules, with no correction. The electrons' responses are plain r²SCAN's. The spectrum is of independent electrons on a finer mesh, with the empty bands raised by HSE06's shift. Tauc's line is fitted where α is 30,000 to 200,000 per cm, and no gap is given where it ends well below the cells' lowest transitions. The index is at 633 nm, from ε∞ in a finite field, with that spectrum's dispersion.", "check_against_measurements": {"summary": "Against measurements on dense films and bulk glasses of oxides and oxynitrides, this method's mean error, and its root-mean-square error in a change, were: density 1% low and 5% (45 cases); Young's modulus 18% low and 21% (29 cases); index 1% high and 3% (34 cases); dielectric constant κ 3% low and 37% (76 cases); Tauc gap 13% low and 23% (31 cases, and 1 with no value). Over amorphous materials of all sorts, they were 1% high and 2% for 50 bond lengths, and 1% high and 13% for 53 coordination numbers. No formation energy or thermal conductivity was compared.", "properties": {"density": {"bar": "met", "least_change_taken_as_resolved": "12%"}, "Young's modulus": {"bar": "missed, with an error in a change of 21% (23% among films), against a bar of 11% and 64% for predicting no change", "least_change_taken_as_resolved": "26%"}, "refractive index": {"bar": "missed, with an error in a change of 4.1% among films, against a bar of 3.5% and 19% for predicting no change", "least_change_taken_as_resolved": "7%"}, "dielectric constant κ": {"bar": "missed, with an error in a change of 37% (45% among films), against a bar of 15% and 90% for predicting no change", "least_change_taken_as_resolved": "57%"}, "mean bond length": {"bar": "missed, with an error in a change of 2.7% among films, against a bar of 2% and 22% for predicting no change", "least_change_taken_as_resolved": "4%"}, "mean coordination number": {"bar": "missed, with an error in a change of 13% (15% among films), against a bar of 10% and 69% for predicting no change", "least_change_taken_as_resolved": "17%"}}}, "atoms_in_the_cell": {"In": 38, "O": 60, "Zn": 3}, "density_g_per_cm3": 6.875, "youngs_modulus_gpa": 119.86, "mean_coordination": 5.634, "mean_bond_length_angstrom": 2.159, "formation_energy_ev_per_atom": -1.763, "bulk_modulus_gpa": 114.936, "shear_modulus_gpa": 45.19, "failures": [], "structure_from_the_learned_potential": {"cubic_cell_side_angstrom": 11.036, "positions_angstrom": {"In": [[4.241, 4.875, 6.691], [8.614, 10.62, 4.727], [7.706, 7.904, 2.709], [1.955, 7.974, 6.862], [3.649, 10.271, 0.787], [1.458, 7.117, 2.044], [9.614, 2.514, 6.72], [9.566, 7.784, 10.772], [4.809, 2.175, 1.651], [1.203, 9.204, 9.7], [7.7, 5.354, 5.471], [4.006, 3.433, 9.641], [6.89, 4.938, 1.105], [2.424, 10.055, 3.824], [1.124, 4.484, 8.875], [7.629, 2.414, 3.445], [6.108, 1.606, 6.745], [9.921, 4.563, 0.047], [3.715, 6.679, 9.553], [0.894, 5.076, 5.318], [4.622, 5.075, 3.537], [5.456, 9.797, 9.069], [6.78, 6.015, 9.034], [0.081, 1.672, 3.515], [7.076, 10.703, 0.592], [8.298, 8.771, 7.806], [7.088, 2.73, 9.58], [5.424, 8.036, 5.871], [2.954, 2.631, 4.865], [9.334, 0.298, 9.327], [5.623, 10.504, 3.616], [10.364, 10.034, 1.789], [10.202, 7.824, 5.037], [4.741, 7.512, 1.336], [2.126, 4.091, 1.356], [9.653, 5.894, 7.813], [0.397, 10.818, 6.526], [1.132, 1.512, 10.975]], "O": [[8.446, 7.188, 9.165], [1.969, 9.947, 7.693], [10.208, 9.273, 9.231], [10.736, 1.092, 8.02], [4.158, 9.547, 4.961], [0.524, 2.579, 1.686], [0.898, 10.929, 2.769], [0.338, 6.694, 6.551], [8.507, 3.438, 5.058], [0.091, 3.119, 10.082], [2.291, 0.68, 5.382], [6.903, 9.0, 4.552], [3.781, 7.101, 6.87], [6.074, 6.432, 2.539], [3.041, 2.404, 0.238], [6.905, 0.828, 4.891], [1.058, 9.089, 5.222], [6.214, 8.124, 7.84], [5.227, 0.08, 10.733], [9.174, 0.95, 2.84], [6.486, 0.974, 2.216], [8.684, 6.367, 3.915], [7.938, 4.517, 10.256], [6.127, 3.732, 2.798], [10.18, 0.998, 5.3], [4.144, 8.59, 10.418], [10.796, 4.209, 7.09], [0.402, 5.349, 1.396], [0.925, 3.148, 4.652], [0.391, 6.509, 3.784], [8.105, 1.387, 10.776], [10.418, 0.39, 0.185], [8.84, 3.736, 1.819], [3.875, 0.303, 2.627], [2.119, 10.78, 10.575], [8.727, 6.427, 1.152], [5.954, 9.206, 1.875], [5.384, 2.408, 8.518], [0.343, 8.397, 0.726], [3.276, 5.949, 2.021], [9.467, 9.095, 3.508], [4.841, 2.969, 5.698], [5.666, 6.363, 10.846], [10.696, 5.86, 9.61], [9.522, 9.673, 6.381], [5.17, 10.811, 7.292], [7.779, 4.83, 7.531], [5.676, 5.899, 5.311], [1.879, 7.412, 8.942], [3.445, 3.276, 2.873], [7.994, 1.741, 7.824], [8.541, 9.248, 1.002], [4.919, 5.235, 8.6], [7.557, 10.115, 9.313], [5.623, 3.377, 0.106], [8.683, 7.136, 6.402], [2.982, 4.926, 5.018], [2.732, 3.76, 7.825], [2.954, 8.68, 2.131], [2.659, 4.978, 10.395]], "Zn": [[3.45, 10.748, 6.6], [9.429, 1.941, 1.099], [9.842, 5.484, 2.669]]}}, "structure_relaxed_by_dft": {"cubic_cell_side_angstrom": 11.006, "positions_angstrom": {"In": [[4.239, 4.856, 6.671], [8.602, 10.598, 4.707], [7.687, 7.876, 2.694], [1.956, 7.941, 6.838], [3.629, 10.262, 0.796], [1.442, 7.093, 2.048], [9.61, 2.509, 6.714], [9.543, 7.748, 10.739], [4.798, 2.167, 1.637], [1.209, 9.148, 9.679], [7.672, 5.327, 5.451], [3.986, 3.41, 9.604], [6.871, 4.938, 1.106], [2.415, 10.02, 3.821], [1.143, 4.58, 8.859], [7.623, 2.414, 3.419], [6.102, 1.596, 6.725], [9.899, 4.539, 0.055], [3.726, 6.673, 9.467], [0.89, 5.062, 5.32], [4.605, 5.071, 3.527], [5.423, 9.779, 9.052], [6.761, 5.999, 9.007], [0.083, 1.67, 3.491], [7.057, 10.676, 0.58], [8.266, 8.754, 7.791], [7.067, 2.73, 9.551], [5.422, 8.013, 5.87], [2.946, 2.617, 4.844], [9.308, 0.293, 9.287], [5.605, 10.473, 3.611], [10.336, 10.006, 1.775], [10.163, 7.801, 5.034], [4.701, 7.494, 1.322], [2.12, 4.076, 1.339], [9.609, 5.881, 7.801], [0.412, 10.79, 6.521], [1.12, 1.514, 10.88]], "O": [[8.408, 7.177, 9.143], [1.986, 9.902, 7.691], [10.183, 9.235, 9.185], [10.738, 1.094, 8.013], [4.14, 9.475, 4.947], [0.501, 2.567, 1.647], [0.906, 10.899, 2.751], [0.322, 6.684, 6.551], [8.497, 3.419, 5.047], [0.115, 3.151, 10.019], [2.288, 0.671, 5.378], [6.891, 8.977, 4.534], [3.788, 7.079, 6.932], [6.042, 6.435, 2.541], [3.031, 2.381, 0.226], [6.885, 0.83, 4.877], [1.05, 9.059, 5.214], [6.184, 8.09, 7.843], [5.199, 0.107, 10.707], [9.151, 0.917, 2.819], [6.473, 0.975, 2.206], [8.654, 6.34, 3.909], [7.93, 4.507, 10.224], [6.114, 3.736, 2.803], [10.168, 0.999, 5.285], [4.086, 8.581, 10.363], [10.768, 4.212, 7.08], [0.403, 5.332, 1.39], [0.925, 3.147, 4.623], [0.39, 6.488, 3.788], [8.084, 1.391, 10.748], [10.397, 0.37, 0.153], [8.814, 3.719, 1.835], [3.858, 0.317, 2.647], [2.103, 10.745, 10.547], [8.692, 6.404, 1.16], [5.906, 9.196, 1.855], [5.358, 2.345, 8.505], [0.349, 8.367, 0.718], [3.255, 5.937, 2.018], [9.452, 9.063, 3.494], [4.831, 2.957, 5.682], [5.657, 6.376, 10.81], [10.64, 5.88, 9.614], [9.493, 9.661, 6.374], [5.192, 10.747, 7.245], [7.75, 4.789, 7.509], [5.654, 5.893, 5.306], [1.844, 7.337, 8.909], [3.433, 3.269, 2.86], [7.989, 1.722, 7.81], [8.51, 9.212, 0.992], [4.927, 5.173, 8.584], [7.52, 10.089, 9.302], [5.605, 3.386, 0.107], [8.63, 7.121, 6.387], [2.972, 4.941, 5.003], [2.707, 3.779, 7.79], [2.931, 8.661, 2.128], [2.677, 4.985, 10.374]], "Zn": [[3.455, 10.696, 6.587], [9.423, 1.928, 1.084], [9.816, 5.443, 2.676]]}}, "run_times": ["melt and quench on the learned potential PET-MAD-S 1.6 (with VASP's single points, to correct its pressure) (101 atoms): 4,298 s on 16 vCPUs (AMD EPYC).", "r²SCAN+rVV10 relaxation in VASP, 6 runs (99 to 101 atoms): 712 to 2,073 s each on 16 vCPUs (AMD EPYC, Intel Xeon).", "r²SCAN response to a field in VASP, 4 runs (101 atoms): 1,720 to 2,925 s each on 16 vCPUs (AMD EPYC, Intel Xeon).", "r²SCAN+rVV10 force constants in VASP, 4 runs (101 atoms): 1,289 to 2,471 s each on 16 vCPUs (AMD EPYC, Intel Xeon).", "r²SCAN+rVV10 elastic constants in VASP, 6 runs (99 to 101 atoms): 3,035 to 4,182 s each on 16 vCPUs (AMD EPYC).", "HSE06 levels in VASP, 4 runs (101 atoms): 290 to 356 s each on 16 vCPUs (AMD EPYC, Intel Xeon).", "r²SCAN optical spectrum in VASP, 4 runs (101 atoms): 1,306 to 1,741 s each on 16 vCPUs (AMD EPYC, Intel Xeon).", "melt and quench on the learned potential PET-MAD-S 1.6, 4 runs (99 to 101 atoms): 9,926 to 15,269 s each on 4 vCPUs (AMD EPYC).", "melt and quench on the learned potential PET-MAD-S 1.6 (101 atoms): 4,643 s on 16 vCPUs (AMD EPYC)."]}